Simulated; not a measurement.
{"material": "Pm-3m SrHg(110) on P4₂/mnm IrO₂(100)", "family": "joints between two conductors", "design": {"substrate": "IrO2", "film": "SrHg", "fit": 1}, "method": "One abrupt interface between two stoichiometric slabs in vacuum, at 0 K, with the film strained to the substrate. Indices are on the axes of each space group's standard setting. Each crystal was relaxed beforehand in r²SCAN+rVV10 in VASP. The learned potential PET-MAD ranked its faces and endings, and with D3 chose the arrangement, and but for magnetic metals and some other magnets set the film's thinning and inner displacements and each slab's far face, which DFT holds as they are. r²SCAN+rVV10 in our DFT code (PAW, 480 eV, dipole correction) relaxed up to 6 Å on each side of the interface, and the same atoms of each slab alone, for up to three pairs of endings. The values are those of the pair with the highest work of separation less the cost of its two cuts, which is the potential's less what the bare slabs gain in DFT.", "check_against_measurements": {"summary": "The works were compared with published values for 30 pairs. The 6 pairs of solid elements, whose values rest on estimated surface energies, were 0.27 J/m² off (root mean square), but the 24 of a metal on a carbide, nitride or boride, mostly measured as liquid drops and then raised by 28% (the median by which the solid metals' calculated surface energies exceed their liquids' measured surface tensions), were 1.3 J/m² too high on average, and their differences hardly beat predicting none (1.15 against 1.26 J/m²). The work functions of 41 faces, nearly all of elements, were 0.31 eV off, and 0.11 eV too low on average. Works between other compounds, and the distance, are unchecked. About a fifth of the library was added after this comparison: most of its magnets, ordered alloys and semimetals, every crystal of over 24 atoms, and those with Pr, Nd or a noble gas.", "properties": {"work of separation": {"bar": "missed, with an error in a change of 1.18 J/m², against a bar of 0.45 and 1.44 for predicting no change", "least_change_taken_as_resolved": "1.45 J/m²"}, "contact potential": {"bar": "missed, with an error in a change of 0.41 eV, against a bar of 0.30 and 0.82 for predicting no change", "least_change_taken_as_resolved": "0.45 eV"}}}, "warnings": ["Nothing tests how far the two crystals would react in time, or whether this interface could be grown. Other faces, endings or oxygen contents can give very different values."], "substrate": {"formula": "IrO2", "space_group": "P4_2/mnm", "lattice_lengths_A": [4.47, 4.47, 3.159], "face": "(100)", "cells_in_the_ending": 1, "outer_planes_before_relaxing": "O, Ir at 0.9 Å, O at 1.7 Å, O at 2.2 Å", "on_the_relaxed_bare_face": "each element's outermost atom lies at a depth of 0.0 Å for O and 0.9 Å for Ir", "bare_work_function_eV": 6.18}, "film": {"formula": "SrHg", "space_group": "Pm-3m", "lattice_lengths_A": [3.949, 3.949, 3.949], "face": "(110)", "cells_in_the_ending": 1, "outer_planes_before_relaxing": "SrHg, SrHg at 2.8 Å", "on_the_relaxed_bare_face": "each element's outermost atom lies at a depth of 0.0 Å for Sr and 0.4 Å for Hg", "note": "The lattice lengths are the unstrained crystal's, and the bare levels the strained film's.", "bare_work_function_eV": 2.95}, "fit": "2 cells of SrHg(110) on 3 of IrO₂(100), with [1-10] along [01-1], in 42.4 Å² and 74 atoms; the film is strained by −2.0% and −2.0% in the plane and +1.4% along its normal", "values": {"work_of_separation_J_per_m2": 2.84, "shortest_distance_across_A": 2.36, "contact_potential_eV": -3.23}, "standard_errors": {}, "definitions": {"work_of_separation_J_per_m2": "The energy to part the interface into two relaxed slabs, with the film still strained.", "shortest_distance_across_A": "The shortest distance between an atom of the substrate and one of the film.", "contact_potential_eV": "The film's work function less the substrate's, on the bare faces that join."}, "search": ["the learned potential PET-MAD, with D3's dispersion, relaxed 32 placings, and has a work of separation of 2.60 J/m² for this one", "IrO₂ ends, before relaxing and in one cell of its face, in O, Ir at 0.9 Å, O at 1.7 Å, O at 2.2 Å", "SrHg ends, before relaxing and in one cell of its face, in SrHg, SrHg at 2.8 Å"], "other_endings": [], "bonding": "shortest distance across 2.36 Å (Sr–O, the film's atom first); contacts within 1.17 times their covalent radii and 0.7 Å of both atoms' shortest: Sr–O 11.8 per nm² at 2.36–3.03 Å, Hg–Ir 4.7 per nm² at 2.80–2.86 Å, Sr–Ir 7.1 per nm² at 2.81–3.06 Å", "structure": {"cell_A": [[3.159, 4.47, 0.0], [-6.318, 4.47, 0.0], [0.0, 0.0, 40.32]], "symbols": "O Ir O O Ir O O Ir O O Ir O O Ir O O Ir O O Ir O O Ir O O Ir O O Ir O O Ir O O Ir O O Ir O O Ir O O Ir O O Ir O O Ir O O Ir O Sr Hg Sr Hg Sr Hg Sr Hg Sr Hg Sr Hg Sr Hg Sr Hg Sr Hg Sr Hg", "substrate_atoms": 54, "positions_from_the_learned_potential_A": [[-3.16, 6.13, 7.06], [-1.58, 6.67, 8.06], [-3.16, 7.59, 8.91], [-1.58, 5.36, 9.46], [-3.16, 4.48, 10.31], [-4.74, 3.61, 11.18], [-3.16, 5.85, 11.7], [-1.58, 6.71, 12.56], [-3.16, 7.56, 13.42], [-1.58, 5.32, 13.94], [-3.16, 4.47, 14.81], [-4.73, 3.61, 15.67], [-3.15, 5.85, 16.2], [-1.58, 6.73, 17.08], [-3.16, 7.58, 17.95], [-1.59, 5.38, 18.47], [-3.15, 4.59, 19.4], [-4.74, 3.71, 20.34], [-0.0, 1.66, 7.06], [-4.74, 6.67, 8.06], [-0.0, 3.12, 8.91], [-4.74, 5.36, 9.46], [0.0, 0.01, 10.31], [1.58, 3.61, 11.18], [-0.0, 1.38, 11.7], [1.58, 2.24, 12.56], [0.0, 3.09, 13.42], [-4.74, 5.32, 13.94], [-3.16, 8.93, 14.8], [1.58, 3.59, 15.66], [0.0, 1.36, 16.18], [-4.72, 6.7, 17.06], [0.0, 3.04, 17.88], [-4.73, 5.42, 18.54], [0.0, 0.15, 19.38], [1.5, 3.96, 20.4], [-0.0, 6.13, 7.06], [-1.58, 2.2, 8.06], [-3.16, 3.12, 8.91], [1.58, 5.36, 9.46], [0.0, 4.48, 10.31], [-1.58, 3.61, 11.18], [-0.0, 5.85, 11.7], [-1.58, 2.24, 12.56], [-3.16, 3.09, 13.42], [1.58, 5.32, 13.94], [-0.0, 4.46, 14.8], [-1.58, 3.6, 15.65], [-0.01, 5.84, 16.2], [-1.59, 2.24, 17.04], [-3.16, 3.08, 17.96], [1.58, 5.41, 18.47], [-0.01, 4.44, 19.2], [-1.51, 3.75, 20.32], [0.21, 5.95, 33.26], [-2.95, 4.83, 33.03], [-1.37, 3.71, 30.32], [-1.37, 7.07, 30.45], [0.21, 5.95, 27.55], [-2.95, 4.83, 27.55], [-1.27, 3.71, 24.55], [-1.22, 7.02, 24.65], [0.12, 6.53, 21.06], [-2.97, 5.1, 22.12], [-2.95, 8.18, 33.26], [0.21, 2.59, 33.03], [-4.53, 5.95, 30.32], [1.79, 4.83, 30.45], [-2.95, 8.18, 27.55], [0.21, 2.6, 27.55], [-4.5, 5.92, 24.82], [1.75, 4.9, 24.84], [-3.2, 8.13, 22.07], [0.3, 2.09, 21.51]], "relaxed_positions_A": [[-3.16, 6.13, 7.06], [-1.58, 6.67, 8.06], [-3.16, 7.59, 8.91], [-1.58, 5.36, 9.46], [-3.16, 4.48, 10.31], [-4.74, 3.61, 11.18], [-3.16, 5.85, 11.7], [-1.58, 6.71, 12.56], [-3.16, 7.56, 13.42], [-1.58, 5.32, 13.94], [-3.16, 4.47, 14.8], [-4.74, 3.62, 15.67], [-3.15, 5.86, 16.18], [-1.58, 6.72, 17.06], [-3.17, 7.55, 17.95], [-1.59, 5.39, 18.46], [-3.15, 4.57, 19.35], [-4.73, 3.66, 20.29], [-0.0, 1.66, 7.06], [-4.74, 6.67, 8.06], [-0.0, 3.12, 8.91], [-4.74, 5.36, 9.46], [0.0, 0.01, 10.31], [1.58, 3.61, 11.18], [-0.0, 1.38, 11.7], [1.58, 2.24, 12.56], [0.0, 3.09, 13.42], [-4.74, 5.32, 13.94], [-3.16, 8.94, 14.8], [1.58, 3.62, 15.67], [0.01, 1.37, 16.17], [-4.73, 6.7, 17.05], [-0.0, 2.98, 17.92], [-4.71, 5.42, 18.51], [0.01, 0.14, 19.34], [1.53, 3.96, 20.36], [-0.0, 6.13, 7.06], [-1.58, 2.2, 8.06], [-3.16, 3.12, 8.91], [1.58, 5.36, 9.46], [0.0, 4.48, 10.31], [-1.58, 3.61, 11.18], [-0.0, 5.85, 11.7], [-1.58, 2.24, 12.56], [-3.16, 3.09, 13.42], [1.58, 5.32, 13.94], [-0.0, 4.47, 14.8], [-1.58, 3.62, 15.66], [-0.01, 5.85, 16.18], [-1.58, 2.23, 17.02], [-3.15, 3.06, 17.96], [1.58, 5.42, 18.46], [0.0, 4.48, 19.19], [-1.52, 3.7, 20.26], [0.26, 5.9, 33.2], [-2.91, 4.78, 32.96], [-1.32, 3.66, 30.26], [-1.32, 7.02, 30.39], [0.25, 5.9, 27.48], [-2.9, 4.78, 27.48], [-1.26, 3.66, 24.56], [-1.21, 7.0, 24.65], [0.12, 6.54, 21.1], [-2.97, 5.07, 22.09], [-2.9, 8.14, 33.2], [0.25, 2.55, 32.96], [-4.48, 5.9, 30.26], [1.84, 4.79, 30.39], [-2.9, 8.13, 27.48], [0.25, 2.55, 27.48], [-4.49, 5.88, 24.8], [1.78, 4.83, 24.84], [-3.18, 8.11, 22.06], [0.32, 2.08, 21.41]], "largest_force_eV_per_A": 0.044}, "run_times": ["structure search with the learned potential PET-MAD and D3 (74 atoms): 125 s on 16 vCPUs (Intel Xeon).", "r²SCAN+rVV10 relaxation of a slab in our DFT code, 3 runs (20 to 74 atoms): 51 to 202 s each on 16 vCPUs (AMD EPYC, Intel Xeon).", "r²SCAN+rVV10 single point of a slab in our DFT code, 3 runs (20 to 74 atoms): 27 to 121 s each on 16 vCPUs (AMD EPYC, Intel Xeon)."]}